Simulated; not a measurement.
{"formula": "Hg7InS6Cl5", "space_group": "P-1", "property": "band gap", "method": {"name": "HSE06, without phonons or spin–orbit coupling, but for the values that name the coupling", "program": "dft", "known_error": "In our tests on 150 semiconductors to which it gave 1 to 4 eV, HSE06 missed the measured gap by 0.3 eV on average, and was up to about 1 eV too narrow in ionic ones."}, "notes": ["The change that spin–orbit coupling makes to the gap is from HSE06 made self-consistent with it.", "Coordinates of k are in the reciprocal axes of the conventional cell."], "values": {"band_gap_eV": 2.5, "gap_type": "indirect, but nearly direct", "valence_top_at": "zone-boundary point k = (0, 0.5, −0.5)", "conduction_bottom_at": "Γ", "least_direct_gap_eV": 2.53, "least_direct_gap_at": "Γ", "band_gap_with_spin_orbit_eV": 2.51, "gap_type_with_spin_orbit": "indirect", "least_direct_gap_with_spin_orbit_eV": 2.54}, "measured": ["Measured on Hg7InS6Cl5 (triclinic): band gap 2.54 eV."], "structure": {"cell": {"a": 7.41, "b": 10.382, "c": 13.747, "alpha": 108.74, "beta": 104.99, "gamma": 93.9}, "sites": [["Hg", "1a", 0, 0, 0], ["Hg", "1h", 0.5, 0.5, 0.5], ["Hg", "2i", 0.0277, 0.3893, 0.663], ["Hg", "2i", 0.2147, 0.368, 0.9444], ["Hg", "2i", 0.2887, 0.1239, 0.5617], ["Hg", "2i", 0.3125, 0.7139, 0.9404], ["Hg", "2i", 0.3703, 0.9571, 0.23], ["Hg", "2i", 0.3762, 0.4589, 0.2306], ["In", "2i", 0.1185, 0.8624, 0.6763], ["S", "2i", 0.0432, 0.4995, 0.8512], ["S", "2i", 0.1292, 0.2899, 0.5064], ["S", "2i", 0.1307, 0.8324, 0.0657], ["S", "2i", 0.3609, 0.6249, 0.3924], ["S", "2i", 0.3672, 0.2696, 0.0732], ["S", "2i", 0.396, 0.9311, 0.6015], ["Cl", "2i", 0.0261, 0.9215, 0.3282], ["Cl", "2i", 0.1372, 0.2059, 0.2489], ["Cl", "2i", 0.2611, 0.6454, 0.6687], ["Cl", "2i", 0.3226, 0.9748, 0.8674], ["Cl", "2i", 0.4829, 0.3191, 0.8301]], "relaxed_in": "r²SCAN+rVV10", "starting_structure": "a measured one from the Crystallography Open Database"}, "ground_state": {"method": "r²SCAN+rVV10", "program": "dft", "energy_above_hull_meV_per_atom": 0, "band_gap_eV": 1.86, "band_gap_with_spin_orbit_eV": 1.87, "magnetic_order": "none"}, "run_times": {"this_property": ["HSE06 single point with band energies (38 atoms, 6 k-points, bands at 6 k-points): 76 s on 32 vCPUs (Intel Xeon).", "HSE06 single point with band energies (38 atoms, 6 k-points, bands at 1 k-point): 36 s on 32 vCPUs (AMD EPYC).", "HSE06+SOC single point with band energies (38 atoms, 6 k-points, bands at 1 k-point): 3.0 min on 32 vCPUs (AMD EPYC).", "Together these used 2.6 vCPU-hours."]}}